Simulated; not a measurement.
{"guest": "I", "face": "RuAl(110)", "about": "I in place of Al, from the face inwards. That bears on whether it gathers at the face of a growing film of RuAl, or is buried in it. The face was cut from the crystal with a = 2.99 Å, with Al and Ru outermost. In r²SCAN+rVV10 a thinner clean slab has a lower magnetic state, which isn't used.", "method": "Plane-wave PAW DFT in VASP 6.6.1, with its usual datasets at 450 eV. rev-vdW-DF2 made the structures, from the proposals of the learned potential PET-MAD. RPBE, BEEF-vdW and r²SCAN+rVV10 are single points on those, with all lengths scaled to each one's own lattice. The face is an ideal one, in a small cell with no other defect, and energies are electronic unless they say otherwise. The slab is Al36Ru36, 10.6 Å thick with its lowest 24 atoms held, in a cell of 0.76 nm² by 24.1 Å. Its k-mesh is 3×3 for structures and 4×4 shifted for energies, which are extrapolated from a Gaussian smearing of 0.2 eV, and have a dipole correction. The slab's runs have no spin, and each state was tested for a magnet from one start in rev-vdW-DF2. Against rev-vdW-DF2's, lengths are +1.0% in RPBE, +0.6% in BEEF-vdW, -0.4% in r²SCAN+rVV10. The guest is counted from HI less ½ H2, in the gas, and the atom that it replaces from solid Al, which needn't be in equilibrium with this compound.", "search": "One Al atom was replaced in each of 3 of its planes. At each site, PET-MAD relaxed 32 starts up to 1.5 Å off the site, and DFT the lowest one or two that stayed within 2.4 Å of it and left the other atoms on theirs. Any structure in which whole planes of the film had slid was set aside, even if lower, since these values are for the unfaulted film. The guest may be lower between the atoms, on top of the face, or where a neighbour has filled the site, none of which is sought here, and nor is any barrier.", "known_errors": ["Our check against measurements, mostly quoted ones, had only lone atoms in pure metals, with no halogen and only two on a lattice site. It added the interstitials' zero-point energies. For the deepest H's energy against the enthalpy of solution in the bulk, in 14 cases (H), rev-vdW-DF2 was off by a mean 0.11 eV (24% of their mean size), and by 21% in the changes between them, which met our mark. The first figure is 42% in RPBE, 52% in BEEF-vdW and 23% in r²SCAN+rVV10. For the face's state against the deepest, beside the enthalpy of segregation, in 15 cases (C, S, Si and H), rev-vdW-DF2 was off by a mean 0.29 eV (23% of their mean size), and by 56% in the changes between them, which missed our mark. The first figure is 25% in RPBE, 25% in BEEF-vdW and 30% in r²SCAN+rVV10. Those on a lattice site were off by 0.70 eV (50%) and 0.75 eV (79%), against measurements that we had marked beforehand as weak.", "In random samples, the differences between a case's states and tops moved by a mean 0.01 eV (1% of their mean size) and at most 0.10 eV, in 174 cases, with two more k-points each way in rev-vdW-DF2. Lone atoms' formation energies then moved by a mean 0.01 eV (1% of their mean size) and at most 0.14 eV, in 171 cases. The Bader charges' grid wasn't tested.", "Our DFT code, a second code with its own datasets, differed on the energies between states and tops by a mean 0.02 eV (1% of their mean size) and at most 0.14 eV, in 122 cases, and in r²SCAN+rVV10 by a mean 0.02 eV (1% of their mean size) and at most 0.15 eV, in 122 cases. It didn't repeat the formation energies.", "On lattice sites, a larger slab moved those differences in rev-vdW-DF2 by a mean 0.11 eV (13% of their mean size) and at most 0.53 eV, in 18 cases, and the formation energies by a mean 0.09 eV (5% of their mean size) and at most 0.59 eV, in 20 cases.", "Between the atoms, a larger slab moved those differences in rev-vdW-DF2 by a mean 0.08 eV (4% of their mean size) and at most 0.37 eV, in 9 cases, and the formation energies by a mean 0.05 eV (4% of their mean size) and at most 0.20 eV, in 9 cases.", "With three times the starts, on the same potential, 1 of 119 states and 1 of 15 tops were new or over 0.05 eV lower."], "sites": [{"site_under_the_outermost_atoms_Å": 0.0, "the_guest_lies": "beside or over the vacancy, rather than in it", "formation_energy_eV": {"rev-vdW-DF2": 0.15, "RPBE": 0.81, "BEEF-vdW": 0.41, "r²SCAN+rVV10": 0.29, "range": "0.66 eV, 159% of their mean size", "signs": "agree"}, "energy_over_that_at_4.2_Å_eV": {"rev-vdW-DF2": -2.9, "RPBE": -2.93, "BEEF-vdW": -2.95, "r²SCAN+rVV10": -2.99, "range": "0.09 eV, 3% of their mean size", "signs": "agree"}, "in_rev-vdW-DF2": {"move_off_the_site_Å": 1.26, "height_over_the_clean_face's_outermost_atoms_Å": 1.26, "nearest_neighbours_Å": {"Ru": [2.79, 2.79, 2.82, 2.82], "Al": [3.3, 3.3]}, "bader_charge_e": -0.15, "largest_move_of_a_film_atom_Å": 0.12, "it_and_its_neighbours_Å": "I 0.00 0.00 1.26; Ru 2.38 -0.67 -0.04; Ru -2.38 0.67 -0.04; Ru -1.46 -2.03 -0.03; Ru 1.46 2.04 -0.03; Al 1.01 -2.88 0.00; Al -1.01 2.89 0.00"}}, {"site_under_the_outermost_atoms_Å": 2.1, "the_guest_lies": "in the site", "formation_energy_eV": {"rev-vdW-DF2": 3.06, "RPBE": 3.78, "BEEF-vdW": 3.41, "r²SCAN+rVV10": 3.36, "range": "0.72 eV, 21% of their mean size", "signs": "agree"}, "energy_over_that_at_4.2_Å_eV": {"rev-vdW-DF2": 0.02, "RPBE": 0.04, "BEEF-vdW": 0.05, "r²SCAN+rVV10": 0.08, "range": "0.06 eV, of values near zero", "signs": "too near zero to tell"}, "in_rev-vdW-DF2": {"move_off_the_site_Å": 0.06, "height_over_the_clean_face's_outermost_atoms_Å": -2.06, "nearest_neighbours_Å": {"Ru": [2.56, 2.56, 2.59, 2.59, 2.6, 2.6, 2.6, 2.6], "Al": [3.09, 3.09, 3.11, 3.11, 3.12, 3.12]}, "bader_charge_e": 0.17, "largest_move_of_a_film_atom_Å": 0.18, "it_and_its_neighbours_Å": "I 0.00 0.00 -2.06; Ru 0.52 -1.44 -0.01; Ru -0.52 1.44 -0.01; Ru -1.50 -2.12 -2.10; Ru 1.50 2.12 -2.10; Ru -2.50 0.70 -2.10; Ru 2.50 -0.70 -2.10; Ru 0.50 -1.40 -4.20; Ru -0.50 1.40 -4.20; Al 1.03 -2.92 -2.09; Al -1.03 2.92 -2.09; Al -2.06 -0.73 -4.28; Al 2.06 0.73 -4.28; Al -2.05 -0.74 0.17; Al 2.05 0.74 0.17"}}, {"site_under_the_outermost_atoms_Å": 4.2, "the_guest_lies": "in the site", "formation_energy_eV": {"rev-vdW-DF2": 3.05, "RPBE": 3.74, "BEEF-vdW": 3.36, "r²SCAN+rVV10": 3.28, "range": "0.69 eV, 21% of their mean size", "signs": "agree"}, "in_rev-vdW-DF2": {"move_off_the_site_Å": 0.02, "height_over_the_clean_face's_outermost_atoms_Å": -4.2, "nearest_neighbours_Å": {"Ru": [2.58, 2.58, 2.59, 2.59, 2.59, 2.59, 2.59, 2.59], "Al": [3.09, 3.09, 3.1, 3.1, 3.1, 3.1]}, "bader_charge_e": 0.14, "largest_move_of_a_film_atom_Å": 0.14, "it_and_its_neighbours_Å": "I 0.00 0.00 -4.20; Ru -1.49 -2.11 -4.20; Ru 1.49 2.11 -4.20; Ru -2.49 0.70 -4.20; Ru 2.49 -0.70 -4.20; Ru -0.50 1.41 -2.09; Ru 0.50 -1.41 -2.09; Ru 0.50 -1.41 -6.32; Ru -0.50 1.41 -6.32; Al 1.03 -2.92 -4.19; Al -1.03 2.92 -4.19; Al 2.06 0.73 -2.00; Al -2.06 -0.73 -2.00; Al -2.06 -0.73 -6.40; Al 2.06 0.73 -6.40"}}], "run_times": ["rev-vdW-DF2 single points on a crystal at several volumes in VASP, 2 runs (1 to 2 atoms): 364 to 379 s each on 16 vCPUs (AMD EPYC).", "RPBE single points on a crystal at several volumes in VASP, 2 runs (1 to 2 atoms): 19 to 29 s each on 16 vCPUs (AMD EPYC).", "BEEF-vdW single points on a crystal at several volumes in VASP, 2 runs (1 to 2 atoms): 347 to 378 s each on 16 vCPUs (AMD EPYC).", "r²SCAN+rVV10 single points on a crystal at several volumes in VASP, 2 runs (1 to 2 atoms): 96 to 100 s each on 16 vCPUs (AMD EPYC).", "a search with the learned potential PET-MAD, 4 runs (72 atoms): 46 to 68 s each on 16 vCPUs (AMD EPYC).", "rev-vdW-DF2 relaxation of a slab in VASP, with the learned potential PET-MAD choosing the steps, 5 runs (72 atoms): 670 to 1,360 s each on 16 vCPUs (AMD EPYC, Intel Xeon).", "rev-vdW-DF2 single point on a slab in VASP, with Bader's charges by critic2, 4 runs (72 atoms): 467 to 1,013 s each on 16 vCPUs (AMD EPYC, Intel Xeon).", "RPBE, BEEF-vdW and r²SCAN+rVV10 single points on a slab in VASP, 4 runs (72 atoms): 2,503 to 5,718 s each on 16 vCPUs (AMD EPYC, Intel Xeon).", "rev-vdW-DF2 test for spin in VASP, 4 runs (72 atoms): 2,185 to 2,730 s each on 16 vCPUs (AMD EPYC, Intel Xeon).", "rev-vdW-DF2 relaxation of a molecule, and its single points in four functionals, in VASP, 2 runs (2 atoms): 132 to 291 s each on 16 vCPUs (AMD EPYC, Intel Xeon)."]}